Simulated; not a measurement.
{"formula": "Sc5TiN6", "space_group": "C2/m", "property": "Bader charges", "method": {"name": "r²SCAN, with Bader's analysis of the density", "program": "our DFT code", "known_error": "In our tests on over 100 crystals, our DFT code's and VASP's mean charges of an element differed by 0.01 e in the median, and by about 0.3 e at most, in perchlorates, where our DFT code's match a calculation with all the electrons."}, "notes": ["A Bader charge is not an oxidation state: in a salt it's usually smaller, and in an alloy it also counts how the atoms share the space.", "Our own script averages the atoms' charges, and gives any maximum of the density on a bond between two like atoms of a non-metal or metalloid to those atoms.", "Electrons between the atoms, as in an electride, count as an atom's unless the density has a maximum there."], "structure": {"cell": {"a": 5.443, "b": 9.426, "c": 5.442, "beta": 109.5}, "sites": [["Sc", "2a", 0, 0, 0], ["Sc", "4g", 0, 0.3338, 0], ["Sc", "4h", 0, 0.1666, 0.5], ["Ti", "2d", 0, 0.5, 0.5], ["N", "4i", 0.2579, 0, 0.7439], ["N", "8j", 0.2431, 0.3382, 0.7441]], "relaxed_in": "r²SCAN", "starting_structure": "a calculated one from the Alexandria database"}, "values": {"mean_charges_e": {"Sc": 1.84, "Ti": 1.98, "N": -1.86}, "mean_basin_volumes_Å3": {"Sc": 8.6, "Ti": 7.9, "N": 13.5}}, "ground_state": {"method": "r²SCAN", "program": "our DFT code", "energy_above_hull_meV_per_atom": 0, "magnetic_order": "none"}, "run_times": {"this_property": ["Our DFT code, r²SCAN single point with Bader charges (12 atoms, 9×9×9 k-mesh): 8 s on 16 vCPUs (AMD EPYC)."]}}